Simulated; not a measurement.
{"formula": "LaV3O9", "space_group": "P2_1/m", "property": "lattice thermal conductivity", "of": {"temperature_K": 600}, "method": {"name": "the phonons' Boltzmann equation with three-phonon, four-phonon and isotope scattering, and wave-like tunnelling between branches, on forces from r²SCAN", "program": "The DFT code, phono3py 4.13 and FourPhonon 1.3, with our own scripts for the force constants", "known_error": "In our test of r²SCAN near 300 K on 7 crystals with such strongly damped phonons, it was typically a factor of 1.4 from the measured value, and mostly too low."}, "notes": ["The crystal is taken as perfectly ordered, and any mixing of its elements on one kind of site, as in a solid solution, would usually lower the conductivity, and greatly if their masses differ widely.", "The conductivity is a mean over directions, for the perfect lattice as it is at 0 K, whether or not that survives to this temperature.", "The force constants were fitted to the forces in 70 randomly displaced supercells, with Born charges found by perturbation theory with r²SCAN.", "The strongest bonds set the cubic forces' share, which says little of a loosely held atom.", "The carriers' medians are weighted by the heat that each mode carries, and that of the free path needn't be the product of the other two. These medians follow whichever modes still carry the heat, so more scattering can raise them.", "The carriers' speed along a direction is only its part that way, and the figures that name no direction are of the mean.", "Branches are counted from the lowest at each wavevector.", "The phonons' mesh has 225 wavevectors, and a listed mode's share of the heat is that of all its equivalent wavevectors together. The modes nearest Γ also stand for the longer waves that the mesh misses, so their shares, and those of the lowest frequencies, depend on the mesh. The four-phonon rates are sampled at random, so the lifetime and share of a mode that is scattered mostly that way can be far off.", "Tunnelling between branches is in the conductivity, and is left out of the shares of the heat and of the medians. Tunnelling isn't calculated again for any figure in grains, with one isotope or without four-phonon scattering.", "The grains' walls are taken to scatter every phonon.", "Wavevectors q are in the reciprocal axes of the conventional cell.", "The remaining notes are on the crystal's structure and ground state.", "In our tests on thirteen oxides of pentavalent V, the gap in r²SCAN was from 13% narrower than the measured one to 30% wider, and more often wider."], "caution": "Some of these results are doubtful; see the notes after them.", "values": {"conductivity_W_per_m_K": 1.4, "conductivity_by_axis_W_per_m_K": {"a": 1.1, "b": 1.9, "c": 1.3}, "principal_conductivities_W_per_m_K": [0.96, 1.3, 1.9], "isotopically_pure_conductivity_W_per_m_K": 1.4, "conductivity_in_100_nm_grains_W_per_m_K": 1.3, "lattice_thermal_diffusivity_mm2_per_s": 0.5, "isochoric_heat_capacity_MJ_per_m3_K": 2.81, "heat_carriers": {"median_free_path_nm": 2.9, "median_speed_km_per_s": 2.6, "median_lifetime_ps": 1.2, "percent_of_heat_capacity_that_carries_half_the_heat": 1.5}, "heat_carriers_along_the_best_direction": {"median_speed_km_per_s": 2.0, "median_lifetime_ps": 0.61, "percent_of_heat_capacity_that_carries_half_the_heat": 2.3}, "heat_carriers_along_the_worst_direction": {"median_speed_km_per_s": 1.6, "median_lifetime_ps": 1.8, "percent_of_heat_capacity_that_carries_half_the_heat": 0.48}, "frequency_below_which_heat_is_carried_cm-1": {"50%": 63, "90%": 607}, "percent_of_heat_by_frequency_cm-1": {"0 to 100": 64, "100 to 200": 10, "200 to 300": 5, "300 to 400": 6, "400 to 500": 2, "500 to 600": 3, "600 to 700": 5, "700 to 800": 2, "over 800": 4}, "percent_of_heat_by_branch": {"1": 16, "2": 22, "3": 17, "4": 4, "5": 2, "6": 1, "7 to 78": 38}, "modes_that_carry_the_most_heat": [{"branch": 3, "at": "q = (1/9, 0, 0)", "equivalent_wavevectors": 2, "frequency_cm-1": 33, "speed_km_per_s": 5.1, "lifetime_ps": 5.3, "percent_of_heat": 3.2}, {"branch": 2, "at": "q = (0, 1/5, 0)", "equivalent_wavevectors": 2, "frequency_cm-1": 23, "speed_km_per_s": 3.3, "lifetime_ps": 12, "percent_of_heat": 2.6}, {"branch": 3, "at": "q = (0, 0, 1/5)", "equivalent_wavevectors": 2, "frequency_cm-1": 52, "speed_km_per_s": 5.4, "lifetime_ps": 2.9, "percent_of_heat": 2.5}, {"branch": 3, "at": "q = (0, 1/5, 0)", "equivalent_wavevectors": 2, "frequency_cm-1": 44, "speed_km_per_s": 5.8, "lifetime_ps": 3.3, "percent_of_heat": 2.4}, {"branch": 2, "at": "q = (1/9, 0, 0)", "equivalent_wavevectors": 2, "frequency_cm-1": 21, "speed_km_per_s": 3.1, "lifetime_ps": 11, "percent_of_heat": 2.4}, {"branch": 2, "at": "q = (0, 1/5, 1/5)", "equivalent_wavevectors": 4, "frequency_cm-1": 33, "speed_km_per_s": 2.8, "lifetime_ps": 5.8, "percent_of_heat": 2.0}, {"branch": 2, "at": "q = (1/9, 1/5, 0)", "equivalent_wavevectors": 4, "frequency_cm-1": 30, "speed_km_per_s": 3.2, "lifetime_ps": 4.9, "percent_of_heat": 1.9}, {"branch": 1, "at": "q = (1/9, 1/5, 0)", "equivalent_wavevectors": 4, "frequency_cm-1": 26, "speed_km_per_s": 3.0, "lifetime_ps": 4.7, "percent_of_heat": 1.7}], "heat_capacity_weighted_anharmonic_linewidth_percent_of_frequency": 6.5, "cubic_forces_at_classical_thermal_displacements_percent_of_harmonic": 20, "four_phonon_percent_of_heat_carrying_phonons_scattering": 23, "tunnelling_percent_of_conductivity": 43}, "structure": {"cell": {"a": 4.974, "b": 9.489, "c": 7.44, "beta": 100.25}, "sites": [["La", "2e", 0.0784, 0.25, 0.0009], ["V", "2e", 0.7358, 0.25, 0.3487], ["V", "4f", 0.4441, 0.5725, 0.3011], ["O", "2e", 0.0654, 0.25, 0.3532], ["O", "2e", 0.6141, 0.25, 0.125], ["O", "2e", 0.7165, 0.25, 0.723], ["O", "4f", 0.2227, 0.0089, 0.1442], ["O", "4f", 0.2817, 0.1096, 0.7815], ["O", "4f", 0.3883, 0.5926, 0.5598]], "relaxed_in": "r²SCAN", "starting_structure": "a calculated one from the Materials Project"}, "ground_state": {"method": "r²SCAN", "program": "dft", "energy_above_hull_meV_per_atom": 14, "magnetic_order": "none"}, "notes_on_the_results": {"notes": ["The direction of the lowest principal value lies 23° from the normal to b and c.", "The conductivity would be 21% higher without four-phonon scattering, and unchanged in the relaxation-time approximation.", "Our own correction for the longest sound waves, which phono3py's mesh samples poorly, gives 7% of the conductivity.", "At 600 K its phonons are strongly damped. Heat then also shifts their frequencies, which is left out, and can change the value by a third or more.", "A separate calculation of its harmonic spectrum, by frozen waves, found no imaginary mode at its own wavevectors."]}, "run_times": {"this_property": ["Drawing of randomly displaced supercells: 3 s on 4 vCPUs (AMD EPYC).", "r²SCAN single point, 70 runs: from 10 s (130 atoms, 1 k-point) to 38 s (130 atoms, 6 k-points) on 16 vCPUs (AMD EPYC), summing to 24 min.", "r²SCAN single point, 4 runs (78 atoms, 3 k-points): 26 to 27 s each on 4 vCPUs (AMD EPYC), summing to 1.8 min.", "r²SCAN DFPT permittivity and Born charges with their ground state (26 atoms, 48 k-points, further k-points of its own for the field's response): 35 s on 16 vCPUs (Intel Xeon).", "phono3py and FourPhonon, phonon Boltzmann transport with three-phonon scattering and randomly sampled four-phonon processes, after a fit of force constants to given forces (26 atoms, 225 three-phonon q-points): 6.9 min on 16 vCPUs (Intel Xeon).", "Together these used 8.4 vCPU-hours."]}}